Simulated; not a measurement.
{"formula": "Ac2AgIrO8", "space_group": "P-1", "property": "band gap", "method": {"name": "HSE06, without phonons or spin–orbit coupling", "program": "dft", "known_error": "In our one test on a magnet of a 4d or 5d metal HSE06's gap was about 2 eV wider than the measured one, and in 44 magnetic insulators of 3d metals it missed by 0.7 eV on average."}, "notes": ["Whether the gap is direct is judged in the zone of the magnetic cell, which is twice as large as the crystal's primitive cell and folds its bands.", "HSE06 with spin–orbit coupling isn't set up here for magnets.", "Spin–orbit coupling, which is left out, may change this gap.", "An atomic sphere holds only a third to three quarters of a 4d or 5d ion's spin.", "The remaining notes are on the crystal's structure and ground state.", "Without a U, r²SCAN can turn an insulating oxide or halide with moments into a metal.", "The magnetic orders were compared without spin–orbit coupling, which is strong on Ir, and can change which is lowest.", "r²SCAN can give a metal moments that are too large, or that the real one lacks, and can choose the wrong order."], "caution": "Some of these results are doubtful; see the notes after them.", "structure": {"cell": {"a": 4.404, "b": 5.428, "c": 7.209, "alpha": 84.51, "beta": 87.71, "gamma": 84.33}, "sites": [["Ag", "1a", 0, 0, 0], ["Ac", "2i", 0.3015, 0.485, 0.7546], ["Ir", "1b", 0, 0, 0.5], ["O", "2i", 0.2086, 0.0112, 0.7419], ["O", "2i", 0.2123, 0.2491, 0.3769], ["O", "2i", 0.2183, 0.6626, 0.0613], ["O", "2i", 0.2952, 0.7526, 0.4388]], "relaxed_in": "r²SCAN", "starting_structure": "a calculated one from the Alexandria database"}, "values": {"band_gap_eV": 0.97, "gap_type": "indirect", "least_direct_gap_eV": 1.2, "band_gap_with_spin_orbit_eV": null, "sizes_of_the_largest_moments_within_atomic_spheres_μB": {"Ir": 0.59, "O": 0.21}}, "ground_state": {"method": "r²SCAN", "program": "dft", "energy_above_hull_meV_per_atom": 72, "band_gap_eV": 0.0, "band_gap_with_spin_orbit_eV": 0.0, "magnetic_order": "antiferromagnetic"}, "notes_on_the_results": {"notes": ["HSE06 can hold up moments and open a false gap in a compound of a 4d or 5d metal that is really a metal, as many ruthenates and molybdates are.", "The structure was relaxed as a metal's, since r²SCAN leaves it no gap."]}, "run_times": {"this_property": ["HSE06 single point with band energies, 3 runs (24 atoms, 12 k-points, bands at 7 k-points, spin-polarised): 36 s to 1.9 min each on 32 vCPUs, summing to 3.2 min.", "PBEsol+U single point, 6 runs (24 atoms, 12 k-points, spin-polarised): 14 to 16 s each on 4 vCPUs (AMD EPYC), summing to 89 s.", "PBEsol+U search for the lowest filling of the orbitals (24 atoms, 12 k-points, spin-polarised, light settings): 66 s on 4 vCPUs (AMD EPYC).", "Together these used 1.9 vCPU-hours."]}}